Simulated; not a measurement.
{"formula": "Fe2(NH3)10OCl4·8NH3", "space_group": "P-1", "property": "refractive index and optical absorption", "method": {"name": "r²SCAN+U+rVV10 by independent particles, moved to HSE06's gap, without excitons, local fields, phonons or spin–orbit coupling", "program": "dft", "known_error": "We have no test on magnets, and in our tests on 54 other crystals with direct gaps over 1.2 eV, it missed the refractive index measured below the gap by 3% on average."}, "notes": ["In a magnet one shift for all transitions is crude, and those within an ion's own shell, which colour many such crystals, are missing.", "The onsets share the error of HSE06's gap. In our tests on 44 magnetic insulators of 3d metals, HSE06 missed the measured gap, mostly an edge of absorption, by 0.7 eV on average, and was usually too wide.", "Coordinates of k are in the reciprocal axes of the conventional cell.", "The remaining notes are on the crystal's structure and ground state.", "In our tests on oxides, the gap in r²SCAN with a U missed measured ones by 0.5 eV on average, and was about as often too wide as too narrow.", "r²SCAN+U+rVV10 can choose the wrong magnetic order, or give one to a crystal that really has none."], "caution": "The crystal's structure or ground state is in some doubt; see the notes after the results.", "values": {"refractive_index_at_long_wavelengths": 1.58, "electronic_permittivity": 2.48, "refractive_index_at_589_nm": 1.6, "refractive_index_at_589_nm_by_polarisation": {"at 48° from b": 1.57, "at 49° from c": 1.57, "at 45° from b": 1.65}, "birefringence_at_long_wavelengths": 0.07, "birefringence_at_589_nm": 0.084, "abbe_number": 36, "onset_of_direct_absorption_at_1_per_μm_eV": 4.14, "onset_above_band_gap_eV": 0.15, "onset_of_direct_absorption_at_10_per_μm_eV": 4.63, "direct_absorption_at_589_nm_per_μm": 0, "efficiency_of_an_ideal_solar_cell_0.5_μm_thick_by_direct_absorption_percent": 0.0}, "structure": {"cell": {"a": 8.402, "b": 9.197, "c": 10.496, "alpha": 112.99, "beta": 105.94, "gamma": 93.1}, "sites": [["Fe", "2i", 0.1252, 0.1292, 0.9574], ["O", "1a", 0, 0, 0], ["N", "2i", 0.0171, 0.3374, 0.6353], ["N", "2i", 0.085, 0.8192, 0.1814], ["N", "2i", 0.1353, 0.3433, 0.1463], ["N", "2i", 0.1406, 0.9265, 0.7705], ["N", "2i", 0.2843, 0.2777, 0.8971], ["N", "2i", 0.3156, 0.6097, 0.5608], ["N", "2i", 0.3507, 0.9727, 0.5948], ["N", "2i", 0.3609, 0.0979, 0.0906], ["N", "2i", 0.4362, 0.5893, 0.2352], ["H", "2i", 0.0222, 0.38, 0.1332], ["H", "2i", 0.0212, 0.879, 0.6992], ["H", "2i", 0.0559, 0.7625, 0.242], ["H", "2i", 0.0869, 0.6407, 0.4281], ["H", "2i", 0.081, 0.2778, 0.5672], ["H", "2i", 0.0933, 0.446, 0.7025], ["H", "2i", 0.161, 0.9274, 0.2529], ["H", "2i", 0.154, 0.7546, 0.1208], ["H", "2i", 0.1545, 0.3104, 0.231], ["H", "2i", 0.179, 0.8412, 0.8054], ["H", "2i", 0.2172, 0.9449, 0.7145], ["H", "2i", 0.2306, 0.4391, 0.1792], ["H", "2i", 0.2541, 0.3872, 0.9096], ["H", "2i", 0.2749, 0.2177, 0.79], ["H", "2i", 0.2935, 0.8588, 0.521], ["H", "2i", 0.3028, 0.4878, 0.5125], ["H", "2i", 0.3121, 0.6373, 0.6637], ["H", "2i", 0.3295, 0.0441, 0.5404], ["H", "2i", 0.3543, 0.1352, 0.1942], ["H", "2i", 0.364, 0.978, 0.0543], ["H", "2i", 0.4092, 0.2988, 0.9546], ["H", "2i", 0.4181, 0.6599, 0.1802], ["H", "2i", 0.4345, 0.6543, 0.5715], ["H", "2i", 0.4708, 0.1569, 0.0965], ["H", "2i", 0.4899, 0.6627, 0.3433], ["H", "2i", 0.4759, 0.9692, 0.6202], ["H", "2i", 0.4746, 0.4742, 0.7952], ["Cl", "2i", 0.2803, 0.2005, 0.4049], ["Cl", "2i", 0.3012, 0.6799, 0.9281]], "relaxed_in": "r²SCAN+U+rVV10 (U = 2.5 eV on Fe)", "starting_structure": "a calculated one from the Materials Project"}, "ground_state": {"method": "r²SCAN+U+rVV10", "program": "dft", "energy_above_hull_meV_per_atom": 0, "magnetic_order": "antiferromagnetic"}, "notes_on_the_results": {"notes": ["Every transition is moved up by 0.93 eV, which makes the least direct gap 3.99 eV, as in HSE06. That is also its band gap.", "The transition across r²SCAN+U+rVV10's least direct gap, at the zone-boundary point k = (0, 0, 0.5), is forbidden or nearly so: its Kane energy 2|p|²/m is under 0.01 eV. The first transition at that point whose mean Kane energy is 1 eV or more lies 2.92 eV higher.", "Some polarisation reaches 1 per μm at 4.13 eV, and each has done so by 4.59 eV. But they don't all reach it at once until 5.18 eV.", "Up to 11 eV, the mean ε₂, smoothed by 0.1 eV, has 5 peaks, of which the lowest in energy and the most prominent are 0.95 at 4.7 eV, 1.1 at 5.4 eV, 1.7 at 7.3 eV and 1.6 at 7.8 eV.", "The remaining notes are on the crystal's structure and ground state.", "The lowest calculated mixture of competing phases rests on the fitted energy of Fe, with which that metal's compounds are usually off by 0.1 eV for each of its atoms, and seldom by over 0.3. Alloys and other metal-rich compounds of Fe are left out in r²SCAN+U+rVV10, and one of them might lower the mixture."]}, "run_times": {"this_property": ["HSE06 single point with band energies (79 atoms, 8 k-points, bands at 4 k-points, spin-polarised): 52 s on 32 vCPUs (AMD EPYC).", "r²SCAN+U+rVV10 single point with independent-particle optics (79 atoms, 64 k-points, 294 bands, k·p interpolation between the k-points, spin-polarised): 14 min on 16 vCPUs (Intel Xeon).", "r²SCAN+U+rVV10 single point with independent-particle optics (79 atoms, 64 k-points, 1 k-point for the optics, 117 empty bands, spin-polarised): 11 min on 16 vCPUs (Intel Xeon).", "Together these used 7.1 vCPU-hours."]}}